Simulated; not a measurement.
{"formula": "Ni2FeO2(BO3)", "space_group": "Pbam", "property": "magnetic ground state among collinear orders", "method": {"name": "r²SCAN+U (U = 2.4 eV on Ni and 2.5 eV on Fe)", "program": "dft", "known_error": "On oxides and halides with a U in our tests, it told rightly whether a magnet has a net moment or is an antiferromagnet in 158 of 184, missed measured ordered moments by 0.3 μB on average, and gave an order to 10 of 11 that really have none. Its competing phases and elements may have used one too. Put on one zero, their energies agreed within 0.13 meV per atom in nine of ten, but about one magnetic run in fifty ended in another state."}, "notes": ["The moments are spins alone, and a site's is that within a sphere whose radius is about 0.4 of its atom's shortest bond.", "A label such as Ni1 counts that element's sites, in the structure's order.", "In our tests on oxides, the gap in r²SCAN with a U missed measured ones by 0.5 eV on average, and was about as often too wide as too narrow."], "caution": "Some of these results are doubtful; see the notes after them.", "values": {"magnetic_order": "ferrimagnetic", "kind_of_order_is_decided_in_this_method": true, "net_moment_μB_per_formula_unit": 3.0, "magnetisation_T": 0.41, "site_moments_μB": {"Ni1": 1.7, "Ni2": -1.65, "Ni3": -1.66, "Fe": 3.96, "O1": 0.25, "O2": 0.07, "O3": -0.08, "O5": 0.11}, "list_of_orders": [{"order": "the ground state's order (spins opposed in all of the Fe–Ni2 pairs at 2.79 Å, none of the Ni1–Ni1 pairs at 3.01 Å, none of the Fe–Ni1 pairs at 3.02 Å, none of the Ni2–Ni3 pairs at 3.06 Å and all of the Fe–Ni2 pairs at 4.11 Å)", "energy_meV_per_magnetic_atom": -45}, {"order": "spins opposed in all of the Fe–Ni2 pairs at 2.79 Å, none of the Ni1–Ni1 pairs at 3.01 Å, all of the Fe–Ni1 pairs at 3.02 Å, all of the Ni2–Ni3 pairs at 3.06 Å and all of the Fe–Ni2 pairs at 4.11 Å", "energy_meV_per_magnetic_atom": -44}, {"order": "spins opposed in all of the Fe–Ni2 pairs at 2.79 Å, none of the Ni1–Ni1 pairs at 3.01 Å, half of the Fe–Ni1 pairs at 3.02 Å, half of the Ni2–Ni3 pairs at 3.06 Å and all of the Fe–Ni2 pairs at 4.11 Å", "energy_meV_per_magnetic_atom": -44}, {"order": "Fe opposed to Ni (spins opposed in all of the Fe–Ni2 pairs at 2.79 Å, none of the Ni1–Ni1 pairs at 3.01 Å, all of the Fe–Ni1 pairs at 3.02 Å, none of the Ni2–Ni3 pairs at 3.06 Å and all of the Fe–Ni2 pairs at 4.11 Å)", "energy_meV_per_magnetic_atom": -42}, {"order": "parallel spins", "energy_meV_per_magnetic_atom": 0}]}, "structure": {"cell": {"a": 9.234, "b": 12.253, "c": 3.001}, "sites": [["Ni", "2a", 0, 0, 0], ["Ni", "2d", 0, 0.5, 0.5], ["Ni", "4g", -0.0004, 0.2827, 0], ["Fe", "4h", 0.2385, 0.8857, 0.5], ["B", "4h", 0.2264, 0.14, 0.5], ["O", "4g", 0.1063, 0.8558, 0], ["O", "4g", 0.1168, 0.4235, 0], ["O", "4h", 0.1247, 0.641, 0.5], ["O", "4h", 0.1513, 0.2376, 0.5], ["O", "4h", 0.1502, 0.0426, 0.5]], "relaxed_in": "r²SCAN+U (U = 2.4 eV on Ni and 2.5 eV on Fe)", "starting_structure": "a measured one from the Crystallography Open Database"}, "ground_state": {"method": "r²SCAN+U", "program": "dft", "energy_above_hull_meV_per_atom": 0}, "notes_on_the_results": {"notes": ["By their coarse meshes of k-points, the list's energies can be several meV off.", "Spins are opposed in all of the Fe–Ni2 pairs at 2.79 Å and in none of the Fe–Fe pairs at 3.00 Å. The pairs that O bridges at over 140° are Fe–O–Ni at 4.10 Å (165°), all opposed.", "This is the lowest state found from 66 collinear starts. The list's distances and energies, per Ni or Fe atom, are from rougher runs with fewer k-points, on the structure relaxed from parallel spins. With the two compared states relaxed and with the full k-points, this state lies 46 meV per Ni or Fe atom below parallel spins. The list leaves out further states, from −44 up."]}}